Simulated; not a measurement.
{"formula": "DyHIBr", "space_group": "R3m", "property": "refractive index and optical absorption", "method": {"name": "r²SCAN+rVV10 by independent particles, moved to HSE06's gap, without excitons, local fields, phonons or spin–orbit coupling", "program": "our DFT code", "known_error": "We have no test with 4f electrons held in the core, and in our tests on 54 other crystals with direct gaps over 1.2 eV, it missed the refractive index measured below the gap by 3% on average."}, "notes": ["The onsets rest on HSE06's gap, which is too narrow in such halides, and leave out excitons, which lower a real edge and so take back part of that error. In our tests on five, that gap lay from 1.5 eV under the measured edge of absorption to 0.3 above it.", "Coordinates of k are in the reciprocal axes of the conventional cell.", "The remaining notes are on the crystal's structure and ground state.", "Dy is calculated as trivalent, with its 4f electrons held in the core, so their moment and levels are left out. Its PAW file is pslibrary's, regenerated with an added f projector that was set by agreement with VASP.", "The gap in r²SCAN+rVV10 is usually too narrow, but the 4f levels that are left out, above all Pr's and Tb's, can really lie inside a wide gap, and make the real one narrower still.", "With spin–orbit coupling a gap in r²SCAN+rVV10 is usually too narrow, so it needn't be nearer the real one than the gap without.", "The ground state's values with spin–orbit coupling are our DFT code's without it, plus the changes that VASP finds in r²SCAN, since our DFT code can't add it with our PAW files that hold 4f electrons in the core."], "caution": "Some of these results are doubtful; see the notes after them.", "values": {"refractive_index_at_long_wavelengths": 2.22, "electronic_permittivity": 4.91, "refractive_index_at_589_nm": 2.3, "refractive_index_at_589_nm_by_polarisation": {"across c": 2.33, "along c": 2.26}, "birefringence_at_long_wavelengths": 0.054, "birefringence_at_589_nm": 0.07, "abbe_number": 20, "onset_of_direct_absorption_at_1_per_μm_eV": 4.33, "onset_above_band_gap_eV": 0.26, "onset_of_direct_absorption_at_10_per_μm_eV": 4.39, "direct_absorption_at_589_nm_per_μm": 0, "efficiency_of_an_ideal_solar_cell_0.5_μm_thick_by_direct_absorption_percent": 0.0}, "structure": {"cell": {"a": 3.889, "c": 22.067}, "sites": [["Dy", "3a", 0, 0, 0], ["H", "3a", 0, 0, 0.3347], ["I", "3a", 0, 0, 0.7634], ["Br", "3a", 0, 0, 0.5819]], "relaxed_in": "r²SCAN+rVV10", "starting_structure": "a calculated one from the Alexandria database"}, "ground_state": {"method": "r²SCAN+rVV10", "program": "our DFT code", "energy_above_hull_meV_per_atom": 7, "magnetic_order_without_4f_moments": "none"}, "notes_on_the_results": {"notes": ["Every transition is moved up by 0.47 eV, which makes the least direct gap 4.29 eV, as in HSE06. The band gap in HSE06 is 4.08 eV, and without phonons nothing is absorbed between the two.", "The transition across r²SCAN+rVV10's least direct gap, at a point near k = (0.03, 0.01, 1.5), is weak: its Kane energy 2|p|²/m is 0.24 eV, as a mean over polarisations (0.36 across c and 0.01 along c). The first transition at that point whose mean Kane energy is 1 eV or more lies 0.12 eV higher. But absorption is strong just above that gap, so the transition across the least direct gap doesn't describe the edge.", "The polarisations' onsets lie close together: their spread, from where one reaches 1 per μm to where all do, is 0.05 eV.", "Up to 11 eV, the mean ε₂, smoothed by 0.1 eV, has peaks of 9.3 at 6.4 eV and 9.3 at 7.2 eV.", "Local fields would lower the index and the absorption most for light polarised perpendicular to its layers. In our tests on four layered semiconductors, that index less the one within the layers was 0.2 to 0.6 too high, so a large birefringence may be half the real one, and a small one many times too small or of the wrong sign. If p, d or f levels of I form a band edge, spin–orbit coupling mixes them, which can brighten a weak or forbidden transition, though not one that parity forbids. The 4f electrons of Dy are held in the core, so every transition from or to them is missing, and the real crystal can absorb light below these onsets.", "Spin–orbit coupling, which is left out, narrows the least direct gap by an estimated 0.26 eV, and may move the onsets by as much.", "The remaining notes are on the crystal's structure and ground state.", "The ground state's band edges weren't searched for again with spin–orbit coupling, so its gap with that may be too wide."]}, "run_times": {"this_property": ["Our DFT code, HSE06 single point with band energies (4 atoms, 50 k-points, bands at 4 k-points): 21 s on 16 vCPUs (Intel Xeon).", "Our DFT code, r²SCAN+rVV10 single point with independent-particle optics (4 atoms, 196 k-points, 42 bands, k·p interpolation between the k-points): 33 s on 4 vCPUs (Intel Xeon).", "Our DFT code, r²SCAN+rVV10 single point with independent-particle optics (4 atoms, 196 k-points, 1 k-point for the optics, 15 empty bands): 21 s on 4 vCPUs (Intel Xeon).", "Together these used 9.2 vCPU-minutes."]}}